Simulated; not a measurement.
{"what": "Modifying a surface, as before an etch: O replaced by 2 F, on fluorinated anatase TiO₂(101), with 5.2 terminal F and 5.2 bridging F per nm²", "coverage": "2 exchanges in the cell, which is 1.7 per nm², or 1/3 for each (1×1) cell of the unreconstructed face", "series": "The coverage changes, through 1, 2, 3, 4 and 6 in the cell.", "method": "Plane-wave PAW DFT in our DFT code, with a smooth cutoff centred on 570 eV, a Γ-centred 2×2 mesh, a dipole correction, and Gaussian smearing of 0.02 eV, extrapolated to zero. Slabs and gases were relaxed in r²SCAN+rVV10. RPBE, rev-vdW-DF2 and HSE06 are single points on the r²SCAN+rVV10 structures and lattice, and of those only rev-vdW-DF2 has dispersion. The cell keeps the untreated lattice, so a modified layer can be strained. Energies have no zero-point, thermal or spin–orbit terms, and none is a barrier. Each slab's energy had a search for lower electronic states, spin-polarised ones included (a lighter one in HSE06). Each gas is the lowest of a few shapes, in each functional's own lowest spin, which needn't be the measured ground state.", "starting_surface": "Ti₄₈F₂₄O₈₄, over 116.0 Å². The slab was cut from the bulk crystal, with 4 corrugated layers, of which the lowest is held. Some of the top layer's O were each exchanged for two F, at places that were sought with the learned potential PET-MAD and ranked in r²SCAN+rVV10. Its back has the same ending, which is held too.", "search": "Basin hopping with short anneals, on the learned potentials PET-MAD-XS and PET-MAD-S (1.6), which have no spin, tried 5,639 structures, with the added atoms on the surface, in its bonds and beneath it. From the lowest, 200 more were tried on another learned potential. The lowest structures at a neighbouring coverage (after a further search) were also tried here, first on a learned potential. The surface's own atoms could move, but none was added or lost beyond the exchange, which fixes only the net composition. A structure didn't count if a molecule had come off, if two like added atoms had bonded, if one lay among the held atoms, or if it stood over 6 Å above the starting top. DFT calculated 20 of them and relaxed 17, with PET-MAD-S choosing the optimiser's steps. The lowest in this cell needn't be the real surface's form, nor one that it can reach.", "known_errors": "This surface's values haven't been checked against measurements. On elemental metals, r²SCAN+rVV10 overbound 14 measured adatoms by a mean 12% of their bonds (0.41 eV), and RPBE erred by 5%. Against nine measured enthalpies of reactions among main-group gases, the bare electronic energies were off by a mean 2% (0.16 eV) in r²SCAN+rVV10, 8% in RPBE, 5% in rev-vdW-DF2 and 2% in HSE06. Against four of tungsten's fluorides, which also lack spin–orbit coupling, r²SCAN+rVV10 overbound by a mean 7% (0.9 eV). Removal energies haven't been checked against measurements, and aren't etch rates. They can jump by several eV between coverages, with how well the hole heals. Of about 1,600 whose remaining atoms another calculation also reached, a fifth were over 10% lower with the rest in its lowest known form. RPBE's removal energies can be far below the others'. In one test each on Si, TiN and HfO₂, relaxing the slabs in RPBE at its own volume raised them by 1, 5 and 19% (up to 0.65 eV), which closed under a fifth of that difference. A second search, twice as hard and from another seed, ended over 0.05 eV a cell above or below the first in 3 of 78 plain overlayers, and in 33 of 76 rebuilt layers. Those 33 differed by a median 3% of the mean reaction energy (0.04 eV), and four by over 10%. On the same structures and one k-point, VASP differed from our DFT code by a mean 0.7% in both 173 reaction energies (0.01 eV) and 100 removal energies (0.03 eV). Lower structures can still have been missed. A rebuilt layer's shift of levels depends on the structure that its search ended in, which all the methods share. In 76 such layers a second search moved it by a mean 22% (0.24 eV) in r²SCAN+rVV10, and by up to 2 eV, with a change of sign. It moved 78 plain overlayers' shifts by a mean 4%, and seven of those by 0.05 to 0.5 eV.", "lowest_structure_in_r²SCAN+rVV10": "Back bonds broken in the cell, besides those of the atoms that were exchanged: 2. Added atoms that lie beneath a neighbour: 0. Atoms other than H, N, O, S and halogens that lie over 1.2 Å from the starting places that they best match: 1 Ti (up to 4.3 Å; 1 lifted by over 1.5 Å, and at most 2.7).", "reaction_energies_eV (negative is downhill)": [{"reaction": "O(surface) + 2 HF(g) → 2 F(surface) + H₂O(g)", "mean_from_the_starting_surface": {"r²SCAN+rVV10": -0.74, "RPBE": -0.71, "rev-vdW-DF2": -0.63, "HSE06": -0.63}, "methods_on_its_sign": "they agree", "mean_from_1_to_2_in_the_cell": {"r²SCAN+rVV10": -1.19, "RPBE": -1.08, "rev-vdW-DF2": -1.06, "HSE06": -1.07}}, {"reaction": "O(surface) + F₂(g) → 2 F(surface) + 1/2 O₂(g)", "mean_from_the_starting_surface": {"r²SCAN+rVV10": -3.88, "RPBE": -3.74, "rev-vdW-DF2": -3.63, "HSE06": -3.83}, "methods_on_its_sign": "they agree"}], "taking_off_an_atom": {"about": "The energy to take one atom of the surface into the gas, alone or with ligands from within 5 Å. PET-MAD-S ranked up to 12 unlike atoms that have enough within that reach, mostly with only their own and the nearest others, and DFT relaxed what the easiest of those left behind. That had no further search, so each value is an upper bound on its reaction's energy in this cell. A lone atom was taken from a modified site. Bonds and moves are net changes, since a like atom can drop into the hole. Only these products were tried.", "from_this_surface": [{"leaves_as": "TiF₄(g)", "its_unpaired_electrons_in_r²SCAN+rVV10": 0, "energy_eV": {"r²SCAN+rVV10": 1.54, "RPBE": 0.03, "rev-vdW-DF2": 1.06, "HSE06": 0.83}, "methods_on_the_sign": "too near zero to tell", "bonds_cut": {"Ti–F": 3}, "its_ligands": "It had 4 of its 4 ligands already.", "atoms_tried": 3, "largest_move_of_the_rest_Å": 0.5}]}, "the_modified_layer": {"about": "All in r²SCAN+rVV10, as means over each group. For the surface's own atoms, two numbers are the values before and after the modification. Bonds are judged by distance. A back bond joins two of the starting surface's atoms, other than H and terminal groups, and counts as broken once it's 25% longer or another atom has gone into it. ICOHP (more negative for a stronger covalent bond, and not a bond energy) and the bond order ICOBI come from our DFT code's own, still provisional projection, and compare only between bonds of the same elements. Bader's charges are left out where their basins are in doubt. Löwdin's depend on the projection, and show only trends. The starting surface already has atoms like the added ones, so which count as added, here and in the structure, goes only by matching their places, and differs from the net change. That also counts any contact that has only slipped across our limit for a bond, with hardly a move.", "added_atoms": [{"atoms": "2 F, bonded to 2 Ti", "height_over_those_Å": 0.24, "Bader_charge_e": -0.7, "Löwdin_charge_e": -0.46, "F–Ti": {"length_Å": 1.977, "ICOHP_eV": -3.26, "ICOBI": 0.4}}, {"atoms": "2 F, bonded to 1 Ti", "height_over_those_Å": 0.84, "Bader_charge_e": -0.57, "Löwdin_charge_e": -0.36, "F–Ti": {"length_Å": 1.742, "ICOHP_eV": -6.45, "ICOBI": 0.99}}], "net_change_in_the_count_of_F_atoms, by_their_bonds_to_atoms_other_than_H": {"F with 2": 4}, "lowest_and_highest_added_atom_over_the_starting_top_Å": [-1.99, 2.17], "mean_distance_to_the_nearest_like_added_atom_Å": {"F": 3.26}, "the_surface's_atoms": [{"atoms": "4 Ti, bonded to 1 F of the added atoms", "rise_Å": 0.0, "Bader_charge_e": [2.4, 2.41], "change_of_Löwdin_charge_e": 0.03, "back_bonds_an_atom": {"before": 5.5, "kept": 4.5, "lost_in_the_exchange": 1.0}, "kept_back_bonds": {"to": "F, O", "length_Å": [1.957, 1.946], "ICOHP_eV": [-3.98, -4.17], "ICOBI": [0.569, 0.612]}}, {"atoms": "1 lifted Ti, bonded to 2 F of the added atoms", "rise_Å": 2.66, "Bader_charge_e": [2.42, 2.48], "change_of_Löwdin_charge_e": 0.12, "back_bonds_an_atom": {"before": 5.0, "kept": 1.0, "broken": 2.0, "lost_in_the_exchange": 2.0}, "kept_back_bonds": {"to": "F", "length_Å": [1.992, 2.052], "ICOHP_eV": [-3.18, -2.57], "ICOBI": [0.39, 0.293]}}], "broken_back_bonds_in_the_cell": 2}, "levels_eV": {"about": "The edges are the highest filled and lowest empty levels on the mesh, from the vacuum over the top face. The whole slab's are often states of its untreated back, so the upper half's take only levels with a third or more of their weight above about the starting slab's middle, and can jump by 1 eV or more as a level crosses that share. They are a thin slab's, which may be surface states, and aren't the bulk's ionisation energy or electron affinity.", "edges": {"r²SCAN+rVV10": {"before": {"whole_slab": [-9.61, -6.77], "upper_half": [-9.61, -6.77]}, "after": {"whole_slab": [-9.67, -6.88], "upper_half": [-9.67, -6.88]}}, "HSE06": {"before": {"whole_slab": [-10.49, -6.5], "upper_half": [-10.49, -6.5]}, "after": {"whole_slab": [-10.55, -6.62], "upper_half": [-10.55, -6.62]}}}, "rise_of_the_vacuum_level_over_the_held_atoms'_potential": {"r²SCAN+rVV10": 0.09, "RPBE": 0.09, "rev-vdW-DF2": 0.09, "HSE06": 0.09}}, "other_structures": {"others_that_r²SCAN+rVV10_relaxed_to_within_0.01_to_0.2_eV_a_cell": 2, "some_with_other_sites_or_bonds (which needn't be the next lowest)": [{"r²SCAN+rVV10_energy_above_this_one_eV_a_cell": 0.92, "added_atoms": "3 F bonded to 2 Ti; 1 F bonded to 1 Ti. Broken bonds of the surface's own: 0."}]}, "structure": {"about": "Relaxed in r²SCAN+rVV10, in Cartesian Å, and without its 108 deepest atoms.", "cell": [[11.325, 0.0, 0.0], [0.0, 10.247, 0.0], [0.0, 0.0, 35.0]], "added": ["F 1.88 5.72 19.19", "F 0.53 3.47 18.48", "F 3.78 0.71 15.03", "F 11.31 0.71 15.03"], "others": ["F 3.22 3.47 18.48", "Ti 1.88 4.46 17.99", "F 7.54 5.71 17.06", "F 5.56 0.61 17.01", "F 9.52 0.61 17.01", "F 3.30 5.65 16.92", "F 0.46 5.65 16.92", "F 1.88 3.55 16.15", "F 7.54 8.04 15.93", "F 5.63 2.94 15.91", "F 9.45 2.94 15.91", "F 11.25 8.01 15.90", "F 3.83 8.01 15.90", "Ti 7.54 6.14 15.37", "Ti 5.70 1.02 15.32", "Ti 9.38 1.02 15.32", "Ti 3.71 6.18 15.17", "Ti 0.04 6.18 15.17", "O 5.63 5.83 15.12", "O 9.45 5.83 15.12", "O 7.54 0.78 15.11", "O 1.88 5.99 14.77", "O 7.54 4.37 14.51", "O 5.67 9.53 14.51", "O 9.41 9.53 14.51", "O 3.76 4.38 14.45", "O 11.32 4.38 14.44", "O 1.88 9.20 14.44", "Ti 9.43 4.03 14.28", "Ti 5.65 4.03 14.28", "Ti 7.54 9.11 14.26", "Ti 1.88 3.90 14.26", "Ti 0.09 9.13 14.26", "Ti 3.68 9.13 14.26", "O 9.45 2.17 13.63", "O 5.63 2.18 13.63", "O 7.54 7.30 13.63", "O 1.88 2.24 13.60", "O 11.22 7.31 13.59", "O 3.86 7.31 13.59", "O 5.67 4.34 12.44", "O 9.42 4.34 12.44", "O 7.54 9.46 12.43", "O 11.32 9.48 12.43", "O 3.76 9.48 12.43", "O 1.88 4.36 12.40"]}, "run_times": ["r²SCAN+rVV10 relaxation of the starting surface in our DFT code, with other functionals' single points (156 atoms): 939 s on 16 vCPUs (AMD EPYC).", "r²SCAN+rVV10 relaxations of a gas in our DFT code, with other functionals' single points, 5 runs (2 to 5 atoms): 143 to 1,851 s each on 8 vCPUs (AMD EPYC).", "relaxations with the treatment undone, on the learned potential PET-MAD-S (1.6): 169 s on 16 vCPUs (Intel Xeon).", "HSE06 single points in our DFT code, from r²SCAN+rVV10's states, 2 runs (156 to 158 atoms): 67 to 110 s each on one H100.", "basin hopping on the learned potentials PET-MAD-XS and PET-MAD-S (1.6), 3 runs (158 atoms): 2,337 to 3,613 s each on 16 vCPUs (AMD EPYC, Intel Xeon).", "random changes to structures, with no calculation: 10 s on 4 vCPUs (Intel Xeon).", "relaxations with a learned potential, and not DFT, 2 runs (158 atoms): 3 to 34 s each on one shared H100.", "r²SCAN+rVV10 relaxations of a coverage's candidates in our DFT code, with other functionals' single points (158 atoms): 7,116 s on 16 vCPUs (Intel Xeon).", "r²SCAN+rVV10 relaxations of the surfaces that products leave behind, in our DFT code, with other functionals' single points (153 atoms): 1,122 s on 16 vCPUs (Intel Xeon)."]}